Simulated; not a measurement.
{"property": "hyperfine couplings of a paramagnetic defect, as ESR and ENDOR would see them", "host": "β-Ga₂O₃", "formula": "Ga2O3", "defect": "Fe on a site of Ga next to Mg on a site of Ga", "symbol": "Fe_Ga–Mg_Ga", "charge": 0, "spin_S": "2", "lies_on": "site 2 of Ga's 2 kinds (6 O at a mean 2.00 Å in the crystal) and site 2 of Ga's 2 kinds (6 O at a mean 2.00 Å in the crystal)", "method": "Every coupling is calculated by DFT, and not measured, in the plane-wave PAW program VASP 6.6.1 (a patched build), with the tensors as in Szász, Hornos, Marsman and Gali (Phys. Rev. B 88, 075202). Each is under its method's name: the screened hybrid HSE06; DD-PBE0, an unscreened hybrid with a share of 1/ε∞ = 0.265 of exact exchange (with ε∞ from r²SCAN in our DFT code); the meta-GGA r²SCAN; or the GGA PBEsol. With less exact exchange a trapped carrier tends to spread further. The cell has 170 sites, on r²SCAN's lattice from our DFT code, with the Γ point alone, a cutoff of 405 eV and the PAW files Fe_pv, Ga_d_GW, Mg_pv and O. The starting structure and the spin came from an earlier search over sites, shapes and spins, in r²SCAN and HSE06 in our DFT code. HSE06 relaxed it at that spin, aiming at forces under 0.05 eV/Å. Each method was then made self-consistent at that one structure and spin, from HSE06's orbitals. The contact term includes VASP's perturbative term for the core's polarisation at Fe and O, which VASP finds with a GGA's potential in every method. It leaves out the frozen core's polarisation at Ga and Mg. No zero-field splitting is given, since this method can't give one for spins on heavier atoms or on separate anions. The calculation is scalar-relativistic, with no spin–orbit coupling, and so has no g shift and no orbital term. It has no vibrations either. Nuclear spins, moments and abundances are from EasySpin's table, after Stone (IAEA INDC(NDS)-0658 and 0650).", "lab_check": "For transition-metal guests' own nuclei, the method missed its check against 28 measured couplings: HSE06's median error in a coupling's size was 39%, with 8 within 30%. DD-PBE0's was 39%, r²SCAN's 51% and PBEsol's 48%. Even the 16 d³ and d⁵ ions of V to Fe, which have little orbital moment, were all too small in size in HSE06, by 30 to 57%. The 5 d⁷ and d⁸ ions of Co, Ni and Cu, whose orbital term is left out, were all too large, by 15 to 216%. For nuclei other than transition-metal guests' own, the method passed its check against 73 measured couplings of 45 centres: HSE06's median error in a coupling's size was 7%, with 65 within 30%. DD-PBE0's was 7%, r²SCAN's 10% and PBEsol's 19%. HSE06's median error in 16 measured quadrupole couplings' sizes was 8%, and 58 of 71 centres had the point group of their source's model. Signs weren't checked, and many of the measured values were read from abstracts or from others' tables. Another 8 measured centres have no finished calculation.", "known_error": "In tests in HSE06 on a few centres, the largest coupling of the atom with the most spin changed by up to 7% in a cell twice as large (5 centres, in SiC, AlN, Si₃N₄ and HfO₂), by up to 3% with a higher cutoff and finer grids (9 centres), and by under 1% when relaxed further (10). In the first two of those tests, weaker couplings changed by up to 11% and 6%. All of those were at the Γ point. For five more centres in smaller cells of InGaZnO₄, In₂O₃ and ZnO, three of them at a mean-value point, the higher cutoff and finer grids changed none by over 4%. In narrower gaps the spin reaches further, and the errors are larger: for Se⁺ in Si, in PBEsol, 512 sites on a mesh changed the nearest Si's coupling by about 20%, and a weaker one by over a factor of two. Each PAW file was tested on a few small radicals or free ions, against all-electron X2C in PySCF in the same functional, with the coupling's operator by our own code. Each isotope below has VASP's error in a for the worst test with s-like spin, and for the worst with pure p or d spin, whose a comes from polarisation alone, where there was such a test. Those errors are percentages of the all-electron HSE06 value, and a positive one lies on the side away from zero. With p or d spin, much of r²SCAN's and PBEsol's difference from HSE06 in a is this error in the core's treatment, so b and the atoms' spins compare the functionals more fairly. The field gradients weren't tested in that way. Quadrupole couplings of B, Zn, Ga, Ge and In may be somewhat off. Searching 61 defects again, with three times the random moves, found a lower state at 7 of their 183 stable charges (4%).", "definitions": "Couplings are for H = S·A·I, with the state's whole spin S, and include the sign of the isotope's magnetic moment. The isotropic part a is the contact term. The axial part b is half of the dipolar principal value of largest size, so an axial tensor has a + 2b along its axis and a − b across it. At g = 2, 28.0 MHz splits a line by 1 mT. Vzz is the electric field gradient's principal value of largest size, and η is |Vxx − Vyy|/|Vzz|. In the methods other than HSE06, b and Vzz are from the principal values whose axes lie nearest to HSE06's. An atom's spin is the net spin, in electrons, of all the space that is nearer to it than to any other atom, so a vacancy's is shared among its neighbours. The parts by angular momentum are those within its PAW sphere, which misses much of a diffuse orbital and can take in some of a neighbour's. Places are in Å from the defect's middle. They and the axes are in the Cartesian frame of the primitive cell below. A small v is a vacancy.", "notes": ["Another state, with S = 1, was relaxed too, and in HSE06 lies 0.16 eV above this one.", "Spin lies in the d shell of Fe. Except in high-spin d⁵ and octahedral d³, the missing orbital term can change its couplings by up to a factor of three, or even their sign."], "structure_in_HSE06": {"in_words": "One Fe lies on a 6-fold site of Ga, with 6 O at 1.79 to 2.10 Å. One Mg lies on a 6-fold site of Ga, with 6 O at 1.99 to 2.16 Å. Those two atoms are 3.05 Å apart.", "atoms_as_element_x_y_z_spin": ["Fe -0.01 1.53 -0.01 3.63", "Mg 0.01 -1.53 0.01 0.00", "O 0.35 0.22 -1.17 0.05", "O 0.32 2.98 -1.16 0.04", "O -0.14 0.14 1.37 0.01", "O -0.16 2.97 1.32 -0.03", "O -1.95 1.53 -0.37 0.13", "O -1.94 -1.49 -0.39 0.00", "O 0.42 -3.08 -1.21 0.00", "O 1.96 -1.48 0.70 0.00", "O 1.98 1.55 0.68 0.10", "O -0.13 -3.09 1.41 0.00"]}, "spin_on_all_atoms_by_element": {"HSE06": {"Fe": 3.63, "Ga": 0.04, "Mg": 0.0, "O": 0.33}, "DD-PBE0": {"Fe": 3.65, "Ga": 0.04, "Mg": 0.0, "O": 0.31}, "r²SCAN": {"Fe": 3.43, "Ga": 0.04, "Mg": 0.0, "O": 0.52}, "PBEsol": {"Fe": 3.19, "Ga": 0.06, "Mg": 0.01, "O": 0.74}}, "isotopes": {"⁵⁷Fe": {"I": "1/2", "γ/2π_MHz/T": 1.379, "natural_abundance_percent": 2.119, "tests_on_radicals": {"with pure d spin": {"all_electron_a_in_HSE06_MHz": -40.0, "VASP's_error_percent": {"HSE06": -3, "r²SCAN": 23, "PBEsol": 2}}}}, "²⁵Mg": {"I": "5/2", "γ/2π_MHz/T": -2.608, "Q_barn": 0.199, "natural_abundance_percent": 10.0, "tests_on_radicals": {"with s-like spin": {"all_electron_a_in_HSE06_MHz": -177, "VASP's_error_percent": {"HSE06": 0, "r²SCAN": -6, "PBEsol": 0}}, "VASP's_error_in_b_in_HSE06_percent": 1}}, "¹⁷O": {"I": "5/2", "γ/2π_MHz/T": -5.774, "Q_barn": -0.0256, "natural_abundance_percent": 0.038, "tests_on_radicals": {"with s-like spin": {"all_electron_a_in_HSE06_MHz": -275, "VASP's_error_percent": {"HSE06": 3, "r²SCAN": 15, "PBEsol": 6}}, "with pure p spin": {"all_electron_a_in_HSE06_MHz": -58.8, "VASP's_error_percent": {"HSE06": 5, "r²SCAN": 69, "PBEsol": 19}}, "VASP's_error_in_b_in_HSE06_percent": 2}}, "⁶⁹Ga": {"I": "3/2", "γ/2π_MHz/T": 10.248, "Q_barn": 0.171, "natural_abundance_percent": 60.108, "tests_on_radicals": {"with s-like spin": {"all_electron_a_in_HSE06_MHz": 1783, "VASP's_error_percent": {"HSE06": -1, "r²SCAN": -3, "PBEsol": 0}}, "with pure p spin": {"all_electron_a_in_HSE06_MHz": -310, "VASP's_error_percent": {"HSE06": 22, "r²SCAN": 31, "PBEsol": 5}}, "VASP's_error_in_b_in_HSE06_percent": -2}}}, "about_the_shells": "No symmetry was imposed on the runs. The approximate point group has those of the crystal's operations that keep the nearby atoms within 0.07 Å (0.2 Å in a flexible network, if its bonds match), and the main spins and their couplings within 15%, in HSE06 or on a mesh if one was run. Spins and tensors are averaged over it, since the supercell and its k-point often have less symmetry than the defect. Where they split like nuclei by more than that, the group found is too low. A shell is the nuclei of one element that lie about as far from the defect's middle and whose principal values match within about 5% of the largest, by symmetry or by chance. Its values are their mean, and its place, neighbours and axis are those of one of them. Only the defect's own atoms, those with the most spin and the most strongly coupled are given, and none that lies nearly as close to the defect's image in the next cell. The values are for one frozen structure, whose spin can be gathered on fewer atoms than ESR finds. A real centre that hops or tunnels between like distortions shows their average, and one on another of the host's sites may differ.", "approximate_point_group": "C1", "shells": [{"nucleus": "⁵⁷Fe", "count": 1, "role": "the defect's own and the one with the most spin in HSE06", "place_Å": "-0.01 1.53 -0.01", "neighbours": "6 O at 1.79 to 2.10 Å", "spin_on_each_atom": {"HSE06": 3.631, "DD-PBE0": 3.652, "r²SCAN": 3.434, "PBEsol": 3.193}, "spin_in_its_sphere_in_HSE06": {"s": 0.016, "p": 0.024, "d": 3.564}, "isotropic_a_MHz": {"HSE06": -17.1, "DD-PBE0": -17.4, "r²SCAN": -14.0, "PBEsol": -14.4}, "core's_part_of_a_in_HSE06_MHz": -31.3, "axial_b_MHz": {"HSE06": 3.22, "DD-PBE0": 3.2, "r²SCAN": 3.38, "PBEsol": 3.66}, "principal_values_in_HSE06_MHz": [-22.4, -18.2, -10.6], "axis_of_b_in_HSE06": "0.98 0.00 0.20"}, {"nucleus": "²⁵Mg", "count": 1, "role": "the defect's own", "place_Å": "0.01 -1.53 0.01", "from_the_nearest_atom_with_the_most_spin_Å": 3.05, "neighbours": "6 O at 1.99 to 2.16 Å", "spin_on_each_atom": {"HSE06": 0.004, "DD-PBE0": 0.004, "r²SCAN": 0.004, "PBEsol": 0.006}, "spin_in_its_sphere_in_HSE06": {"s": 0.001, "p": 0.001}, "isotropic_a_MHz": {"HSE06": -0.58, "DD-PBE0": -0.58, "r²SCAN": -0.58, "PBEsol": -0.71}, "axial_b_MHz": {"HSE06": -0.2, "DD-PBE0": -0.2, "r²SCAN": -0.21, "PBEsol": -0.22}, "principal_values_in_HSE06_MHz": [-0.98, -0.39, -0.38], "axis_of_b_in_HSE06": "0.01 1.00 -0.02", "quadrupole_coupling_eQVzz/h_MHz": {"HSE06": 7.57, "DD-PBE0": 7.54, "r²SCAN": 7.4, "PBEsol": 6.96}, "η_in_HSE06": 0.64}, {"nucleus": "¹⁷O", "count": 1, "place_Å": "-1.95 1.53 -0.37", "from_the_nearest_atom_with_the_most_spin_Å": 1.97, "neighbours": "2 Ga at 1.83 to 1.84 Å and 1 Fe at 1.97 Å", "spin_on_each_atom": {"HSE06": 0.134, "DD-PBE0": 0.132, "r²SCAN": 0.152, "PBEsol": 0.17}, "spin_in_its_sphere_in_HSE06": {"s": 0.012, "p": 0.107}, "isotropic_a_MHz": {"HSE06": -24.0, "DD-PBE0": -24.0, "r²SCAN": -26.8, "PBEsol": -25.0}, "core's_part_of_a_in_HSE06_MHz": 4.24, "axial_b_MHz": {"HSE06": -3.11, "DD-PBE0": -3.14, "r²SCAN": -2.86, "PBEsol": -2.25}, "principal_values_in_HSE06_MHz": [-30.2, -22.9, -18.8], "axis_of_b_in_HSE06": "0.98 0.01 0.21", "quadrupole_coupling_eQVzz/h_MHz": {"HSE06": 5.93, "DD-PBE0": 5.93, "r²SCAN": 5.59, "PBEsol": 5.34}, "η_in_HSE06": 0.05}, {"nucleus": "¹⁷O", "count": 1, "place_Å": "1.98 1.55 0.68", "from_the_nearest_atom_with_the_most_spin_Å": 2.1, "neighbours": "3 Ga at 1.86 to 2.07 Å and 1 Fe at 2.10 Å", "spin_on_each_atom": {"HSE06": 0.096, "DD-PBE0": 0.095, "r²SCAN": 0.104, "PBEsol": 0.108}, "spin_in_its_sphere_in_HSE06": {"s": 0.007, "p": 0.08}, "isotropic_a_MHz": {"HSE06": -13.2, "DD-PBE0": -13.3, "r²SCAN": -14.8, "PBEsol": -13.0}, "core's_part_of_a_in_HSE06_MHz": 3.32, "axial_b_MHz": {"HSE06": -4.44, "DD-PBE0": -4.42, "r²SCAN": -4.6, "PBEsol": -4.43}, "principal_values_in_HSE06_MHz": [-22.1, -8.9, -8.64], "axis_of_b_in_HSE06": "0.92 0.00 0.39", "quadrupole_coupling_eQVzz/h_MHz": {"HSE06": -2.52, "DD-PBE0": -2.52, "r²SCAN": -2.44, "PBEsol": -2.52}, "η_in_HSE06": 0.27}, {"nucleus": "¹⁷O", "count": 1, "place_Å": "0.35 0.22 -1.17", "from_the_nearest_atom_with_the_most_spin_Å": 1.79, "neighbours": "1 Fe at 1.79 Å, 1 Ga at 1.88 Å and 1 Mg at 2.13 Å", "spin_on_each_atom": {"HSE06": 0.053, "DD-PBE0": 0.044, "r²SCAN": 0.117, "PBEsol": 0.184}, "spin_in_its_sphere_in_HSE06": {"s": 0.003, "p": 0.036}, "isotropic_a_MHz": {"HSE06": -7.83, "DD-PBE0": -7.89, "r²SCAN": -9.59, "PBEsol": -6.3}, "core's_part_of_a_in_HSE06_MHz": 1.8, "axial_b_MHz": {"HSE06": 6.15, "DD-PBE0": 6.27, "r²SCAN": 5.15, "PBEsol": 4.84}, "principal_values_in_HSE06_MHz": [-17.3, -10.7, 4.47], "axis_of_b_in_HSE06": "-0.32 0.81 0.50", "quadrupole_coupling_eQVzz/h_MHz": {"HSE06": -6.8, "DD-PBE0": -6.9, "r²SCAN": -5.92, "PBEsol": -5.04}, "η_in_HSE06": 0.44}, {"nucleus": "¹⁷O", "count": 1, "place_Å": "0.32 2.98 -1.16", "from_the_nearest_atom_with_the_most_spin_Å": 1.89, "neighbours": "2 Ga at 1.87 to 1.99 Å and 1 Fe at 1.89 Å", "spin_on_each_atom": {"HSE06": 0.04, "DD-PBE0": 0.036, "r²SCAN": 0.077, "PBEsol": 0.113}, "spin_in_its_sphere_in_HSE06": {"s": 0.004, "p": 0.025}, "isotropic_a_MHz": {"HSE06": -8.62, "DD-PBE0": -8.6, "r²SCAN": -10.7, "PBEsol": -8.7}, "core's_part_of_a_in_HSE06_MHz": 1.19, "axial_b_MHz": {"HSE06": -2.43, "DD-PBE0": -2.4, "r²SCAN": -2.54, "PBEsol": -3.03}, "principal_values_in_HSE06_MHz": [-13.5, -8.47, -3.92], "quadrupole_coupling_eQVzz/h_MHz": {"HSE06": 5.56, "DD-PBE0": 5.59, "r²SCAN": 5.01, "PBEsol": 4.59}, "η_in_HSE06": 0.65}, {"nucleus": "⁶⁹Ga", "count": 1, "place_Å": "-0.12 0.04 -2.98", "from_the_nearest_atom_with_the_most_spin_Å": 3.33, "neighbours": "4 O at 1.82 to 1.88 Å", "spin_on_each_atom": {"HSE06": 0.006, "DD-PBE0": 0.006, "r²SCAN": 0.007, "PBEsol": 0.009}, "spin_in_its_sphere_in_HSE06": {"s": 0.002, "p": 0.004, "d": 0.001}, "isotropic_a_MHz": {"HSE06": 10.2, "DD-PBE0": 10.2, "r²SCAN": 9.93, "PBEsol": 9.79}, "axial_b_MHz": {"HSE06": 1.0, "DD-PBE0": 0.98, "r²SCAN": 1.15, "PBEsol": 1.39}, "principal_values_in_HSE06_MHz": [12.2, 9.21, 9.1], "axis_of_b_in_HSE06": "0.09 0.29 0.95", "quadrupole_coupling_eQVzz/h_MHz": {"HSE06": 18.4, "DD-PBE0": 18.5, "r²SCAN": 17.7, "PBEsol": 17.7}, "η_in_HSE06": 0.55}, {"nucleus": "⁶⁹Ga", "count": 1, "place_Å": "0.01 4.59 -0.02", "from_the_nearest_atom_with_the_most_spin_Å": 3.06, "neighbours": "6 O at 1.92 to 2.11 Å", "spin_on_each_atom": {"HSE06": 0.003, "DD-PBE0": 0.003, "r²SCAN": 0.004, "PBEsol": 0.004}, "spin_in_its_sphere_in_HSE06": {"s": 0.002, "p": 0.002}, "isotropic_a_MHz": {"HSE06": 8.9, "DD-PBE0": 9.02, "r²SCAN": 8.28, "PBEsol": 8.54}, "axial_b_MHz": {"HSE06": 0.89, "DD-PBE0": 0.89, "r²SCAN": 0.88, "PBEsol": 0.92}, "principal_values_in_HSE06_MHz": [10.7, 8.15, 7.88], "axis_of_b_in_HSE06": "0.02 1.00 -0.03", "quadrupole_coupling_eQVzz/h_MHz": {"HSE06": 14.2, "DD-PBE0": 14.3, "r²SCAN": 13.5, "PBEsol": 13.3}, "η_in_HSE06": 0.39}], "agreement_between_methods": {"about": "Each is against HSE06. The overlap is 1 − Σ|s − s′|/Σ(|s| + |s′|) over all atoms, and is 1 where their spins are the same. The counts and the mean are over the shells above that have a principal value of 5 MHz or more in HSE06, and the mean is of the changes' sizes, in the principal value whose axis lies nearest to that of HSE06's largest. DD-PBE0 has nearly HSE06's share of exact exchange in this host, so their agreement is little test.", "DD-PBE0": {"overlap_of_the_atoms'_spins": 0.99, "shells_with_the_same_sign_of_a": "7 of 7", "same_strongest_shell": true, "mean_change_in_the_largest_principal_value_percent": 1}, "r²SCAN": {"overlap_of_the_atoms'_spins": 0.95, "shells_with_the_same_sign_of_a": "7 of 7", "same_strongest_shell": true, "mean_change_in_the_largest_principal_value_percent": 8}, "PBEsol": {"overlap_of_the_atoms'_spins": 0.89, "shells_with_the_same_sign_of_a": "7 of 7", "same_strongest_shell": true, "mean_change_in_the_largest_principal_value_percent": 5}}, "host_crystal": {"space_group": "C2/m", "primitive_cell_Å": ["0.0000 3.0398 0.0000", "-1.3888 0.0000 5.6410", "6.1283 -1.5199 0.0022"], "supercell_matrix": [[-2, -2, -1], [-4, 1, 0], [1, -1, -2]], "nearest_image_Å": 12.6}, "run_times": ["a rough start in PBEsol or PBEsol+U, an HSE06 relaxation, and the couplings in HSE06 and then in the three other methods, in VASP (170 atoms): 15,530 s on 32 vCPUs (AMD EPYC).", "a rough start in PBEsol or PBEsol+U and an HSE06 relaxation of the other state, in VASP (170 atoms): 12,471 s on 32 vCPUs (AMD EPYC)."]}